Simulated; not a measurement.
{"formula": "MgZn3Se4", "space_group": "P-43m", "property": "a dopant's or impurity's charge states, levels and formation energy", "of": {"defect": "Gd on Mg's site"}, "series": ["Guests on Mg's site in MgZn3Se4 (P-43m)", "Gd on Mg's site in different crystals"], "results": {"r²SCAN": {"method": {"name": "r²SCAN supercell at one k-point, searched from several starting structures in PBEsol, corrected for its size, and set against HSE06's band edges, with the energies of the states that are stable or nearly so from a larger supercell of 96 atoms, with the 4f electrons of Gd held in the core, as many as Gd³⁺ has", "program": "VASP 6.6.1 for the supercells and the alignment of the band edges, and our DFT code for the host's permittivities, gap in HSE06 and competing phases, with our own scripts for the search, the relaxations and the size correction", "known_error": "As it's run here, 16 levels of single donors were 0.12 eV from measured ones on average, or 39% of their mean depth. It gave no value for 4 more, which may be the harder ones. The tests of the method as it's run here weren't blind: the calculation, and our rules for which values count, were refined after results on those cases had been seen, though nothing was fitted to them. With earlier builds and no larger supercell, a blind test missed our pass mark on 20 donors, whose depths were 0.15 eV from measured ones on average (75% of the mean depth). Any level at which the 4f shell of Gd gains or loses an electron is missing, and so is any charge that needs one. Formation energies were checked only for 8 interstitial 3d metals in Si, and were 0.43 eV (16%) from measured ones on average, and mostly too low.", "formation_energies": "They are VASP's, all raised by 0.02 eV, which is our DFT code's difference from it on single points at a charge of +1, each with its own elements. That is because VASP's PAW files here are lighter."}, "values": {"host_band_gap_in_HSE06_eV": 2.64, "stable_charges": [1, 0], "transition_levels": [{"charges": "+1/0", "rests_on": "a hydrogen-like model with r²SCAN's band mass", "above_valence_band_eV": 2.61, "below_conduction_band_eV": 0.03, "kind": "shallow donor"}], "formation_energy_with_fermi_level_at_valence_band_top_eV": {"+1": -2.1, "0": 0.51, "-1": 3.64}, "formation_energy_with_fermi_level_in_mid_gap_eV": -0.78, "growth_for_these_energies": {"chemical_potentials_from_elements_at_0_K_eV": {"Gd": 0.0, "Mg": 0.0}}}, "bader_charges": {"method": "Bader's partition of r²SCAN's density in our DFT code, on VASP's structures and spins, in units of e. They are usually much smaller than formal charges.", "by_the_cell's_charge": {"+1": {"guest": 1.85, "atom_that_it_replaces": 1.64, "nearest_neighbours": [{"element": "Se", "count": 4, "mean_charge": -0.97, "in_the_perfect_crystal": -1.04}]}}}, "second_code": {"method": "Our DFT code repeated the stable states in r²SCAN as single points on VASP's structures and spins, with its own PAW files and its own energies of the elements. It then searched each for a lower electronic state, with the spin free and the atoms held. The structures, the band edges, any change in a larger supercell and any hydrogen-like estimate are taken from the first calculation, so those aren't checked.", "formation_energy_from_the_elements_in_mid_gap": {"VASP_eV": -0.8, "dft_eV": -0.78, "difference_as_percent": 3.0}, "search_by_charge": {"+1": "It found no state more than 0.05 eV lower."}}}, "HSE06": {"method": {"name": "HSE06 supercell at one k-point, with the atoms relaxed from where r²SCAN left them after a search in PBEsol, and corrected for its size, with r²SCAN's changes of energy in a larger supercell of 96 atoms, with the 4f electrons of Gd held in the core, as many as Gd³⁺ has", "program": "Our DFT code, after the semilocal runs in VASP 6.6.1, with our own scripts for the search, the relaxations and the size correction", "known_error": "As it's run here, 19 levels of single donors were 0.10 eV from measured ones on average, or 32% of their mean depth. It gave no value for 1 more, which may be the harder ones. The tests of the method as it's run here weren't blind: the calculation, and our rules for which values count, were refined after results on those cases had been seen, though nothing was fitted to them. With an earlier build of VASP, no larger supercell and the atoms held, a blind test missed our pass mark on 20 donors, whose depths were 0.13 eV from measured ones on average (59% of the mean depth). Any level at which the 4f shell of Gd gains or loses an electron is missing, and so is any charge that needs one."}, "values": {"host_band_gap_eV": 2.64, "stable_charges": [1, 0], "transition_levels": [{"charges": "+1/0", "rests_on": "a hydrogen-like model with r²SCAN's band mass", "above_valence_band_eV": 2.61, "below_conduction_band_eV": 0.03, "kind": "shallow donor"}]}}, "DD-RSH-CAM": {"method": {"name": "DD-RSH-CAM supercell at one k-point, with the atoms relaxed from where r²SCAN left them after a search in PBEsol, and corrected for its size, with r²SCAN's changes of energy in a larger supercell of 96 atoms, with the 4f electrons of Gd held in the core, as many as Gd³⁺ has", "program": "Our DFT code, after the semilocal runs in VASP 6.6.1, with our own scripts for the search, the relaxations and the size correction", "known_error": "As it's run here, 20 levels of single donors were 0.15 eV from measured ones on average, or 50% of their mean depth, and mostly too deep. The tests of the method as it's run here weren't blind: the calculation, and our rules for which values count, were refined after results on those cases had been seen, though nothing was fitted to them. With an earlier build of VASP, no larger supercell and the atoms held, a blind test missed our pass mark on 17 donors, whose depths were 0.19 eV from measured ones on average (79% of the mean depth). Any level at which the 4f shell of Gd gains or loses an electron is missing, and so is any charge that needs one."}, "values": {"host_band_gap_eV": 3.37, "stable_charges": [1, 0], "transition_levels": [{"charges": "+1/0", "rests_on": "a hydrogen-like model with r²SCAN's band mass", "above_valence_band_eV": 3.34, "below_conduction_band_eV": 0.03, "kind": "shallow donor"}]}}}, "agreement": "The functionals r²SCAN, HSE06 and DD-RSH-CAM agree that this defect can turn positive (a donor level), and that it is stable at a charge of +1 and 0. A level counts here however deep it is, and needn't dope the crystal. The one level that can be compared is (+1/0): r²SCAN, HSE06 and DD-RSH-CAM make it shallow by the same hydrogen-like model, and differ by under 1% of the gap. These results aren't independent: the hybrids start from r²SCAN's structures and spins, or from each other's, and try no other charge, and r²SCAN takes HSE06's band edges.", "formation_energy_from_the_elements_in_mid_gap": {"about": "The guest comes from its element at 0 K, and any atom that it replaces returns to its own, so no compound limits their chemical potentials. The Fermi level is in the middle of HSE06's gap, and each method has its own lowest charge there. The elements have r²SCAN's structures and magnetic orders in each method, but for weak moments and moves worth under 0.05 eV, and any change that r²SCAN found in a larger supercell is added in each. Unless it's noted otherwise, the r²SCAN and rev-vdW-DF2 values are VASP's, shifted by our DFT code's difference from it on single points in r²SCAN. The HSE06 value comes from the same code and supercells as its levels, with no dispersion forces. The rev-vdW-DF2 value comes from single points in VASP on r²SCAN's structures and spins, at each charge within 0.5 eV of the lowest in r²SCAN. HSE06's and rev-vdW-DF2's formation energies haven't been checked against measurements. The 4f electrons of Gd are held in the core, in the metal too, which may move all these values alike by some tenths of an eV.", "r²SCAN": {"program": "VASP, shifted towards our DFT code", "charge": 1, "energy_eV": -0.78}, "HSE06": {"program": "our DFT code", "charge": 1, "energy_eV": -0.82, "by_charge_with_fermi_level_at_valence_band_top_eV": {"+1": -2.14}}, "rev-vdW-DF2": {"program": "VASP, shifted towards our DFT code", "charge": 1, "energy_eV": -0.47}, "agreement": {"on_the_sign": "they agree", "spread_eV": 0.35, "spread_as_percent_of_the_mean_size": 51}}, "explaining_quantities": {"about": "These are for the first supercell, and the charges that came out stable, except those whose energy is only an estimate. Each functional relaxes from the last one's structure, and stops once it's predicted to gain under 8 meV more (16 in r²SCAN, after its first step), so distances may be a few hundredths of an Å off its own minimum, or still the last one's. One k-point can split bonds that should be equal, by as much as 6% for a soft centre in a narrow gap, and so a splitting of that size doesn't show a real distortion. A guest's move off its site may be false too. Orbitals are Kohn–Sham ones at the supercell's one k-point, which misses the band edges, and count from that functional's own valence-band top with no correction for the cell's charge, so they aren't transition levels. The nearest atoms needn't all be bonded.", "host_band_edges_on_r²SCAN's_structure_with_the_mean_potentials_aligned": {"r²SCAN": {"valence_band_top_eV": 0.0, "conduction_band_bottom_eV": 2.12}, "HSE06": {"valence_band_top_eV": -0.35, "conduction_band_bottom_eV": 2.29}}, "host_static_permittivity_in_r²SCAN_principal_values": [8.8, 8.8, 8.8], "r²SCAN": {"moments_and_shares": "within VASP's atomic spheres", "nearest_atoms_of_the_replaced_atom_Å": {"Se": [2.54, 2.54, 2.54, 2.54]}, "by_charge": {"+1": {"nearest_atoms_Å": {"Se": [2.72, 2.72, 2.72, 2.73]}, "guest_off_its_site_Å": 0.01, "largest_move_of_a_host_atom_Å": 0.19, "the_cell's_moment_μB": 0, "highest_filled_orbital": {"eV": -0.47, "percent_on_the_guest": 1}, "lowest_empty_orbital": {"eV": 3.19, "percent_on_the_guest": 71}}}}, "HSE06": {"moments_and_shares": "Hirshfeld's and Voronoi's, in our DFT code", "nearest_atoms_of_the_replaced_atom_Å": {"Se": [2.54, 2.54, 2.54, 2.54]}, "by_charge": {"+1": {"nearest_atoms_Å": {"Se": [2.72, 2.72, 2.73, 2.73]}, "guest_off_its_site_Å": 0.01, "largest_move_of_a_host_atom_Å": 0.19, "the_cell's_moment_μB": 0, "highest_filled_orbital": {"eV": -0.5, "percent_on_the_guest": 1}, "lowest_empty_orbital": {"eV": 3.79, "percent_on_the_guest": 50}}}}, "DD-RSH-CAM": {"moments_and_shares": "Hirshfeld's and Voronoi's, in our DFT code", "nearest_atoms_of_the_replaced_atom_Å": {"Se": [2.53, 2.53, 2.53, 2.53]}, "by_charge": {"+1": {"nearest_atoms_Å": {"Se": [2.72, 2.72, 2.72, 2.73]}, "guest_off_its_site_Å": 0.01, "largest_move_of_a_host_atom_Å": 0.2, "the_cell's_moment_μB": 0, "highest_filled_orbital": {"eV": -0.5, "percent_on_the_guest": 1}, "lowest_empty_orbital": {"eV": 4.4, "percent_on_the_guest": 50}}}}}, "structure": {"host": {"relaxed_in": "r²SCAN", "relaxed_by": "our DFT code", "cell": {"a": 5.738}, "sites": [["Mg", "1a", 0, 0, 0], ["Zn", "3c", 0, 0.5, 0.5], ["Se", "4e", 0.2562, 0.2562, 0.2562]], "starting_structure": "an ordered model of a disordered alloy, made by putting other elements into a structure from the Materials Project or the Crystallography Open Database and relaxing it with the learned potential PET-OMat"}, "defect_in_r²SCAN": {"supercell_vectors_Å": [[-5.738, -5.738, 5.738], [-5.738, 5.738, 5.738], [-5.738, 0.0, -11.475]], "the_16_nearest_atoms_from_the_guest_by_charge_Å": {"+1": [["Se", 1.59, 1.56, 1.57], ["Se", -1.56, -1.59, 1.56], ["Se", -1.57, 1.56, -1.59], ["Se", 1.57, -1.58, -1.57], ["Zn", -2.91, 0.02, 2.91], ["Zn", -2.93, 2.91, 0.01], ["Zn", 0.0, 2.92, 2.92], ["Zn", 2.92, 0.02, -2.92], ["Zn", 0.06, -2.94, 2.91], ["Zn", -2.92, -2.93, -0.04], ["Zn", 0.02, 2.92, -2.94], ["Zn", 2.94, 2.91, -0.03], ["Zn", -0.04, -2.93, -2.93], ["Zn", 2.93, -2.93, 0.02], ["Zn", 2.94, -0.04, 2.92], ["Zn", -2.93, -0.04, -2.94]]}}}, "notes": {"on all the methods": ["Charges from +1 to −3 were calculated, in a supercell of 48 atoms whose images lie 9.9 Å apart. There, at one mean-value k-point, away from Γ, VASP relaxed 43 defect structures with PBEsol, and then, with r²SCAN, the best at each charge that the defect held. A relaxation stops, often at its first step in the second functional, once it is predicted to gain under 4 meV more in the first or 8 meV in the second (16 after its first step), and that gain is counted. One that runs out of steps may have up to 50 meV left. The size correction (after Kumagai and Oba) uses a static permittivity of 8.8. Of the structures in PBEsol, 16 began from random distortions, at charges of +1 and −1. Where PBEsol left other forms near the best there, the lowest few were relaxed in r²SCAN too. Last, eight in PBEsol began from the best structure of a nearby charge. That stage found no clearly lower state that is counted.", "The 4f electrons of Gd are held in the core, so any band edge, level or trapping that they would bring is left out.", "Only the nearest neighbours are listed, so longer bonds may be left out.", "Every value leaves out spin–orbit coupling, which in r²SCAN narrows the host's gap by 0.12 eV (6%).", "The host was relaxed with its symmetry kept. On a coarser k-mesh that both codes took, VASP's gap with the supercell's PAW files differs from our DFT code's in HSE06 by −0.017 eV (−0.7%), and in DD-RSH-CAM by −0.040 eV (−1.2%).", "DD-RSH-CAM's share of exact exchange comes from the electronic permittivity in r²SCAN, and wasn't made self-consistent. Fitted to the screening in the random-phase approximation on r²SCAN's bands, its inverse range is 1.21 Å⁻¹.", "The search can still miss a lower structure. In 91 settled defects of a random sample, twelve further random starting structures at each charge that they held lowered the least energy at some Fermi level by over 0.1 eV in 11, in r²SCAN's first supercell. The median of those falls was 0.4 eV (17% of the gap), and the largest 1.9 eV. Counting unstable charges too, 27 of 424 states fell by over 0.1 eV. This record's values include no such further random structures.", "To scale any error here, 0.1 eV is 3.8% of this crystal's gap in HSE06. The tests and other runs of ours that the methods' notes cite mostly used earlier builds of the programs."], "on r²SCAN": ["Aligned by the mean electrostatic potential, HSE06's valence-band top lies 0.35 eV below r²SCAN's, and its conduction-band bottom 0.17 eV above r²SCAN's, whose gap is 2.12 eV with the supercell's settings. Unless it is said below, a deep level stays put while those edges move, so its depth changes by that edge's shift.", "With r²SCAN, VASP also relaxed the states that are stable or nearly so in a larger supercell, of 96 atoms whose images lie 14.1 Å apart, and corrected them likewise. That changed their energies by −0.02 eV at +1. The results include those changes, while the structures are the first cell's. Any other charge takes the change of the nearest one that was repeated. Counting from the valence-band top, the first cell alone gave (+1/0) shallow, about 0.028 eV from the conduction-band bottom by a hydrogen-like model.", "The level (+1/0) is shallow: no deeper state of its electron was found by a search that began in PBEsol, and a hydrogen-like model with a calculated band mass of 0.16 free-electron masses binds it by roughly 0.028 eV. No negative state was found to be stable in the gap (though the crossing (+1/−1) lies only 0.23 eV inside the conduction band).", "At a charge of +1, it has 4 Se at 2.72 Å, where Mg had 4 Se at 2.55 Å.", "At a charge of −1 it or the atoms near it can rearrange, but the best such structure that was found misses being stable by 0.48 eV where it comes nearest: it has 4 Se at 2.76 to 2.86 Å and 2 Zn at 3.04 Å, where Mg had 4 Se at 2.55 Å, and 2 Zn atoms have moved 1.0 Å towards the defect's site.", "With the Fermi level at the valence-band top, the formation energy is 7.40 eV at a charge of −2 and 10.43 eV at −3. By these runs those charges are never stable, and in a larger cell the defect may not keep them.", "HSE06 often makes so wide a gap too narrow, by a few tenths of an eV or, in the widest, by over 2 eV, so levels may lie further from one edge or both than is given, and one just inside the true gap may be missed. The edges' error also passes into the formation energies of charged states, and of those with a shallow or localised carrier.", "The formation energies count from the elements at 0 K, and not from a real growth, since a compound that limits that is held out so that predictions can be checked on it. So they don't tell how readily the defect forms, and may be below zero."], "on HSE06": ["Our DFT code then relaxed the perfect cell and five of the defect's structures in HSE06, on the same lattice. The perfect cell's atoms hardly moved. The valence-band top and the gap of 2.64 eV are HSE06's by our DFT code for the crystal's own cell, whose atoms were relaxed likewise, but on a k-mesh and with its symmetry kept. That hardly changed the gap.", "At each structure's end our DFT code searched for a lower electronic state, with the net spin free. The atoms were held in that search, so it can miss a state that is lower only once they have moved. For the states that count it found none more than 0.03 eV lower.", "With r²SCAN, VASP also relaxed the states that are stable or nearly so in a larger supercell, of 96 atoms whose images lie 14.1 Å apart, and corrected them likewise. That changed their energies by −0.02 eV at +1. HSE06 wasn't run in that cell, and its energies at those charges are given the same changes. Any other charge takes the change of the nearest one that was repeated.", "As the Fermi level rises through the gap, the defect's charge goes from +1 to 0. (+1/0) is shallow: no deeper state of its electron was found, and a hydrogen-like model with a calculated band mass of 0.16 free-electron masses binds it by roughly 0.028 eV. No negative state was found to be stable in the gap (though the crossing (+1/−1) lies only 0.33 eV inside the conduction band).", "Counting from the valence-band top, the study from r²SCAN's energies, in the same gap, has (+1/0) shallow, about 0.028 eV from the conduction-band bottom by a hydrogen-like model.", "At a charge of +1, it has 4 Se at 2.72 Å, where Mg had 4 Se at 2.55 Å.", "At a charge of −1 it can rearrange, but the best such structure that was found misses being stable by 0.68 eV where it comes nearest: it has 4 Se at 2.74 to 2.84 Å and 2 Zn at 3.05 Å, where Mg had 4 Se at 2.55 Å, and lies 0.3 Å off the site, and 2 Zn atoms have moved 1.0 Å towards the defect's site.", "The defect's own relaxation in HSE06 gained 0.00 eV at +1, 0.01 eV at 0, 0.02 eV at −1, 0.03 eV at −2 and 0.03 eV at −3.", "A shallow level's depth isn't the hybrid's own, since the model takes the mass and permittivity that the study in r²SCAN used. HSE06 often makes so wide a gap too narrow, by a few tenths of an eV or, in the widest, by over 2 eV, so levels may lie further from one edge or both than is given, and one just inside the true gap may be missed."], "on DD-RSH-CAM": ["Our DFT code then relaxed the perfect cell and five of the defect's structures in DD-RSH-CAM, on the same lattice. The perfect cell's atoms moved by up to 0.02 Å, which gained 0.03 eV, and the defect's structures were given the same moves beforehand. The valence-band top and the gap of 3.37 eV are DD-RSH-CAM's by our DFT code for the crystal's own cell, whose atoms were relaxed likewise, but on a k-mesh and with its symmetry kept. That widened the gap by 0.01 eV. DD-RSH-CAM's share of exact exchange falls from 100% at short range to 17% at long range, which is the inverse of the crystal's electronic permittivity, and is half way between at 0.4 Å.", "At each structure's end our DFT code searched for a lower electronic state, with the net spin free. The atoms were held in that search, so it can miss a state that is lower only once they have moved. For the states that count it found none more than 0.03 eV lower.", "With r²SCAN, VASP also relaxed the states that are stable or nearly so in a larger supercell, of 96 atoms whose images lie 14.1 Å apart, and corrected them likewise. That changed their energies by −0.02 eV at +1. DD-RSH-CAM wasn't run in that cell, and its energies at those charges are given the same changes. Any other charge takes the change of the nearest one that was repeated.", "As the Fermi level rises through the gap, the defect's charge goes from +1 to 0. (+1/0) is shallow: no deeper state of its electron was found, and a hydrogen-like model with a calculated band mass of 0.16 free-electron masses binds it by roughly 0.028 eV. No negative state was found to be stable in the gap (though the crossing (+1/−1) lies only 0.08 eV inside the conduction band).", "Counting from the valence-band top, the study from r²SCAN's energies, in HSE06's gap of 2.6 eV, has (+1/0) shallow, about 0.028 eV from the conduction-band bottom by a hydrogen-like model.", "At a charge of +1, it has 4 Se at 2.72 Å, where Mg had 4 Se at 2.53 Å.", "At a charge of −1 it can rearrange, but the best such structure that was found misses being stable by 0.19 eV where it comes nearest: it has 4 Se at 2.74 to 2.85 Å and 2 Zn at 3.09 Å, where Mg had 4 Se at 2.53 Å, and lies 0.3 Å off the site, and 2 Zn atoms have moved 0.9 Å towards the defect's site.", "The defect's own relaxation in DD-RSH-CAM gained 0.01 eV at +1, 0.02 eV at 0, 0.05 eV at −1, 0.11 eV at −2 and 0.08 eV at −3.", "A shallow level's depth isn't the hybrid's own, since the model takes the mass and permittivity that the study in r²SCAN used."]}, "run_times": ["HSE06 single point, with a search for lower states, in our DFT code (48 atoms): 242 s on 8 vCPUs (AMD EPYC).", "HSE06 relaxation, with a search for lower states, in our DFT code, 6 runs (48 atoms): 110 to 537 s each on 8 vCPUs (AMD EPYC).", "HSE06 band edges of the host in our DFT code, 2 runs (8 atoms): 19 to 29 s each on 16 vCPUs (Intel Xeon).", "HSE06 relaxation of the host's own cell in our DFT code (8 atoms): 14 s on 8 vCPUs (AMD EPYC).", "DD-RSH-CAM single point, with a search for lower states, in our DFT code (48 atoms): 236 s on 8 vCPUs (AMD EPYC).", "DD-RSH-CAM relaxation, with a search for lower states, in our DFT code, 6 runs (48 atoms): 223 to 898 s each on 8 vCPUs (AMD EPYC).", "DD-RSH-CAM band edges of the host in our DFT code, 2 runs (8 atoms): 21 to 45 s each on 16 vCPUs (Intel Xeon).", "DD-RSH-CAM relaxation of the host's own cell in our DFT code (8 atoms): 32 s on 8 vCPUs (Intel Xeon).", "HSE06 single point of a reference in our DFT code, 2 runs (2 atoms): 19 to 46 s each on 8 vCPUs (AMD EPYC, Intel Xeon).", "r²SCAN single point, with a search for lower states, in our DFT code, 2 runs (48 atoms): 36 to 132 s each on 8 vCPUs (AMD EPYC, Intel Xeon).", "r²SCAN single point of a reference in our DFT code, 2 runs (2 atoms): 3 to 4 s each on 8 vCPUs (AMD EPYC)."]}